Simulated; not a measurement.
{"formula": "Ti2V3B6", "space_group": "Cmmm", "property": "orbital make-up of the electronic states", "method": {"name": "r²SCAN, with Löwdin's projections of the states", "program": "our DFT code", "known_error": "In our tests on 61 crystals, our DFT code and VASP agreed within 0.05 eV on a centre and 1 point on a share nine times in ten, but another choice of orbitals often changes a share by 10 to 60% of itself, and typically moves a centre by 0.1 eV, or by 0.3 for an early metal's d and 0.7 for a metal's p."}, "notes": ["Our DFT code projects the states on free atoms' orbitals, made orthogonal by Löwdin's method, and our own script averages over energy, so counts and shares are approximate.", "A shell's centre is the mean energy of the middle 80% of its filled states, over all its element's atoms, and its marks are the means around their 10% and 90% points. Its count includes its share of the bonds, so a formally empty shell has one too.", "Energies are from the Fermi level, and states are counted down to −17 eV. A shell may have gaps between its marks, so its centre is a mean and needn't be a level. Weight in a distant band can pull a mark far out, and the centre too.", "Densities of states are of both spins, and are converged to about 5%, except beside narrow peaks and in dips. Those at the Fermi level are averaged over about 0.1 eV, so beside a steep edge they take in its tail.", "The rest of the states lies in shells that aren't named, such as most elements' outer s, or in no orbital, as between the atoms. Most metals' empty p shells aren't projected on, so their neighbours' counts and shares take in part of that weight."], "structure": {"cell": {"a": 2.993, "b": 21.623, "c": 3.111}, "sites": [["Ti", "4i", 0, 0.3833, 0], ["V", "2a", 0, 0, 0], ["V", "4j", 0, 0.196, 0.5], ["B", "4i", 0, 0.2727, 0], ["B", "4j", 0, 0.082, 0.5], ["B", "4j", 0, 0.4602, 0.5]], "relaxed_in": "r²SCAN", "starting_structure": "a calculated one from the Open Quantum Materials Database"}, "values": {"filled_shells": {"Ti 3d": {"electrons_per_atom": 2.9, "centre_eV": -2.31, "lower_mark_eV": -6.1, "upper_mark_eV": -0.5}, "V 3d": {"electrons_per_atom": 3.9, "centre_eV": -2.28, "lower_mark_eV": -6.0, "upper_mark_eV": -0.5}, "B 2p": {"electrons_per_atom": 2.6, "centre_eV": -4.55, "lower_mark_eV": -9.2, "upper_mark_eV": -2.0}}, "states_at_the_fermi_level_per_eV_per_atom": 0.24, "mean_states_per_eV_per_atom_in_ranges_from_the_fermi_level": {"−1.5 to 0 eV": 0.47, "−0.3 to 0 eV": 0.3, "0 to 0.3 eV": 0.23, "0 to 1.5 eV": 0.4}, "shares_at_the_fermi_level_percent": {"V 3d": 62, "Ti 3d": 28, "B 2p": 7, "the rest": 3}, "states_at_the_fermi_level_per_eV_per_atom_of_its_element": {"Ti 3d": 0.37, "V 3d": 0.56, "B 2p": 0.034}}, "ground_state": {"method": "r²SCAN", "program": "our DFT code", "energy_above_hull_meV_per_atom": 62, "magnetic_order": "none"}, "notes_on_the_results": {"notes": ["Within 1.5 eV of the Fermi level the density of states, per eV and atom and averaged over about 0.1 eV, is highest (0.74) at −1.00 eV. It stays above half of that from −1.53 to −0.38 eV, which reaches beyond those 1.5 eV. Within 1.5 eV of the Fermi level it is lowest (0.22) at +0.15 eV."]}, "run_times": {"this_property": ["Our DFT code, r²SCAN single point with density of states (11 atoms, 1,584 k-points, 10,164-point k-mesh for the density of states): 45 s on 16 vCPUs (AMD EPYC)."]}}